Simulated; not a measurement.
{"formula": "Hf2ON2", "space_group": "P1", "property": "electric field gradients and quadrupole couplings", "method": {"name": "r²SCAN", "program": "dft", "known_error": "In our tests on 74 crystals, 83 quadrupole couplings of various elements lay typically 10% from the measured ones, and within 25% four times in five, though small ones can be far off."}, "notes": ["The gradients are for atoms at rest. Vzz is the tensor's principal value of largest size. A coupling is the size of eQVzz/h, for the isotope's tabulated quadrupole moment Q (Stone, IAEA, INDC(NDS)-0833, 2021). A site's number counts its element's sites in the structure's order.", "Spin–orbit coupling is left out, which can move the gradients at and beside Hf. In our tests it moved some heavy elements' by next to nothing, and Bi's in Bi₂Se₃ by over half.", "The remaining notes are on the crystal's structure and ground state.", "The gap in r²SCAN is typically 20 to 30% too narrow, by our tests."], "caution": "Some of these results are doubtful; see the notes after them.", "structure": {"cell": {"a": 8.685, "b": 8.699, "c": 8.708, "alpha": 109.26, "beta": 109.55, "gamma": 109.38}, "sites": [["Hf", "1a", 0, 0, 0], ["Hf", "1a", 0.0005, 0.4914, 0.5006], ["Hf", "1a", 0.033, 0.7425, 0.2722], ["Hf", "1a", 0.2121, 0.4555, 0.2378], ["Hf", "1a", 0.2409, 0.28, 0.5173], ["Hf", "1a", 0.2476, 0.7727, 0.0282], ["Hf", "1a", 0.2792, 0.0222, 0.7332], ["Hf", "1a", 0.4701, 0.24, 0.215], ["Hf", "1a", 0.4953, 0.4992, 0.9863], ["Hf", "1a", 0.5015, 0.9807, 0.4815], ["Hf", "1a", 0.5288, 0.7482, 0.7749], ["Hf", "1a", 0.7139, 0.9552, 0.2392], ["Hf", "1a", 0.7484, 0.1984, 0.9531], ["Hf", "1a", 0.7577, 0.71, 0.4509], ["Hf", "1a", 0.7918, 0.5296, 0.7413], ["Hf", "1a", 0.9724, 0.239, 0.7038], ["O", "1a", 0.2279, 0.9829, 0.9405], ["O", "1a", 0.2582, 0.0243, 0.4735], ["O", "1a", 0.458, 0.4986, 0.2178], ["O", "1a", 0.5393, 0.4817, 0.7556], ["O", "1a", 0.5496, 0.2674, 0.0106], ["O", "1a", 0.7172, 0.267, 0.7254], ["O", "1a", 0.757, 0.7613, 0.7171], ["O", "1a", 0.948, 0.4577, 0.2131], ["N", "1a", 0.0064, 0.2331, 0.9562], ["N", "1a", 0.0364, 0.7678, 0.5366], ["N", "1a", 0.041, 0.5215, 0.761], ["N", "1a", 0.2316, 0.2512, 0.7604], ["N", "1a", 0.2412, 0.2148, 0.2609], ["N", "1a", 0.2726, 0.5365, 0.5215], ["N", "1a", 0.2728, 0.7173, 0.2535], ["N", "1a", 0.4487, 0.7128, 0.9706], ["N", "1a", 0.4888, 0.9537, 0.7193], ["N", "1a", 0.5077, 0.0345, 0.2602], ["N", "1a", 0.7235, 0.4512, 0.4568], ["N", "1a", 0.738, 0.9563, 0.5068], ["N", "1a", 0.7666, 0.7216, 0.213], ["N", "1a", 0.7727, 0.004, 0.0336], ["N", "1a", 0.9649, 0.2179, 0.4389], ["N", "1a", 0.9876, 0.7561, 0.0223]], "relaxed_in": "r²SCAN", "starting_structure": "a calculated one from the Materials Project"}, "values": {"sites": {"Hf1": {"Vzz_1e21_V_per_m2": 33.3, "asymmetry": 0.38, "isotope": "177Hf", "quadrupole_coupling_size_MHz": 2714, "highest_NQR_line_MHz": 573}, "Hf2": {"Vzz_1e21_V_per_m2": 28.7, "asymmetry": 0.33, "isotope": "177Hf", "quadrupole_coupling_size_MHz": 2341, "highest_NQR_line_MHz": 496}, "Hf3": {"Vzz_1e21_V_per_m2": 29.5, "asymmetry": 0.71, "isotope": "177Hf", "quadrupole_coupling_size_MHz": 2402, "highest_NQR_line_MHz": 487}, "Hf4": {"Vzz_1e21_V_per_m2": -20.9, "asymmetry": 0.86, "isotope": "177Hf", "quadrupole_coupling_size_MHz": 1702, "highest_NQR_line_MHz": 335}, "Hf5": {"Vzz_1e21_V_per_m2": -23.5, "asymmetry": 0.88, "isotope": "177Hf", "quadrupole_coupling_size_MHz": 1911, "highest_NQR_line_MHz": 375}, "Hf6": {"Vzz_1e21_V_per_m2": 27.7, "asymmetry": 0.71, "isotope": "177Hf", "quadrupole_coupling_size_MHz": 2259, "highest_NQR_line_MHz": 458}, "Hf7": {"Vzz_1e21_V_per_m2": -14.1, "asymmetry": 0.43, "isotope": "177Hf", "quadrupole_coupling_size_MHz": 1151, "highest_NQR_line_MHz": 242}, "Hf8": {"Vzz_1e21_V_per_m2": 14.5, "asymmetry": 0.99, "isotope": "177Hf", "quadrupole_coupling_size_MHz": 1180, "highest_NQR_line_MHz": 226}, "Hf9": {"Vzz_1e21_V_per_m2": 33.5, "asymmetry": 0.64, "isotope": "177Hf", "quadrupole_coupling_size_MHz": 2729, "highest_NQR_line_MHz": 559}, "Hf10": {"Vzz_1e21_V_per_m2": 30.0, "asymmetry": 0.29, "isotope": "177Hf", "quadrupole_coupling_size_MHz": 2442, "highest_NQR_line_MHz": 519}, "Hf11": {"Vzz_1e21_V_per_m2": 21.4, "asymmetry": 0.96, "isotope": "177Hf", "quadrupole_coupling_size_MHz": 1745, "highest_NQR_line_MHz": 337}, "Hf12": {"Vzz_1e21_V_per_m2": -14.9, "asymmetry": 0.72, "isotope": "177Hf", "quadrupole_coupling_size_MHz": 1213, "highest_NQR_line_MHz": 245}, "Hf13": {"Vzz_1e21_V_per_m2": -25.0, "asymmetry": 0.56, "isotope": "177Hf", "quadrupole_coupling_size_MHz": 2036, "highest_NQR_line_MHz": 422}, "Hf14": {"Vzz_1e21_V_per_m2": -29.7, "asymmetry": 0.74, "isotope": "177Hf", "quadrupole_coupling_size_MHz": 2420, "highest_NQR_line_MHz": 488}, "Hf15": {"Vzz_1e21_V_per_m2": -17.5, "asymmetry": 0.78, "isotope": "177Hf", "quadrupole_coupling_size_MHz": 1426, "highest_NQR_line_MHz": 286}, "Hf16": {"Vzz_1e21_V_per_m2": -18.1, "asymmetry": 0.66, "isotope": "177Hf", "quadrupole_coupling_size_MHz": 1475, "highest_NQR_line_MHz": 301}, "O1": {"Vzz_1e21_V_per_m2": 1.92, "asymmetry": 0.79, "isotope": "17O", "quadrupole_coupling_size_MHz": 1.19, "highest_NQR_line_MHz": 0.326}, "O2": {"Vzz_1e21_V_per_m2": 2.11, "asymmetry": 0.9, "isotope": "17O", "quadrupole_coupling_size_MHz": 1.31, "highest_NQR_line_MHz": 0.352}, "O3": {"Vzz_1e21_V_per_m2": -2.01, "asymmetry": 0.8, "isotope": "17O", "quadrupole_coupling_size_MHz": 1.25, "highest_NQR_line_MHz": 0.34}, "O4": {"Vzz_1e21_V_per_m2": 1.65, "asymmetry": 0.41, "isotope": "17O", "quadrupole_coupling_size_MHz": 1.02, "highest_NQR_line_MHz": 0.297}, "O5": {"Vzz_1e21_V_per_m2": 2.15, "asymmetry": 0.81, "isotope": "17O", "quadrupole_coupling_size_MHz": 1.33, "highest_NQR_line_MHz": 0.362}, "O6": {"Vzz_1e21_V_per_m2": -1.7, "asymmetry": 0.78, "isotope": "17O", "quadrupole_coupling_size_MHz": 1.05, "highest_NQR_line_MHz": 0.289}, "O7": {"Vzz_1e21_V_per_m2": 2.44, "asymmetry": 0.59, "isotope": "17O", "quadrupole_coupling_size_MHz": 1.51, "highest_NQR_line_MHz": 0.428}, "O8": {"Vzz_1e21_V_per_m2": 1.82, "asymmetry": 0.76, "isotope": "17O", "quadrupole_coupling_size_MHz": 1.13, "highest_NQR_line_MHz": 0.31}, "N1": {"Vzz_1e21_V_per_m2": 1.37, "asymmetry": 0.23, "Vzz_axis": "at 69° to its shortest bond (to Hf)", "isotope": "14N", "quadrupole_coupling_size_MHz": 0.679, "highest_NQR_line_MHz": 0.549}, "N2": {"Vzz_1e21_V_per_m2": -1.24, "asymmetry": 0.91, "Vzz_axis": "at 28° to its shortest bond (to Hf)", "isotope": "14N", "quadrupole_coupling_size_MHz": 0.615, "highest_NQR_line_MHz": 0.602}, "N3": {"Vzz_1e21_V_per_m2": 1.67, "asymmetry": 0.55, "Vzz_axis": "at 65° to its shortest bond (to Hf)", "isotope": "14N", "quadrupole_coupling_size_MHz": 0.826, "highest_NQR_line_MHz": 0.733}, "N4": {"Vzz_1e21_V_per_m2": -0.92, "asymmetry": 0.71, "Vzz_axis": "at 36° to its shortest bond (to Hf)", "isotope": "14N", "quadrupole_coupling_size_MHz": 0.454, "highest_NQR_line_MHz": 0.421}, "N5": {"Vzz_1e21_V_per_m2": 1.12, "asymmetry": 0.82, "Vzz_axis": "at 28° to its shortest bond (to Hf)", "isotope": "14N", "quadrupole_coupling_size_MHz": 0.552, "highest_NQR_line_MHz": 0.527}, "N6": {"Vzz_1e21_V_per_m2": 1.38, "asymmetry": 0.54, "Vzz_axis": "at 78° to its shortest bond (to Hf)", "isotope": "14N", "quadrupole_coupling_size_MHz": 0.683, "highest_NQR_line_MHz": 0.605}, "N7": {"Vzz_1e21_V_per_m2": -1.05, "asymmetry": 1.0, "isotope": "14N", "quadrupole_coupling_size_MHz": 0.52, "highest_NQR_line_MHz": 0.519}, "N8": {"Vzz_1e21_V_per_m2": 1.28, "asymmetry": 0.69, "Vzz_axis": "at 62° to its shortest bond (to Hf)", "isotope": "14N", "quadrupole_coupling_size_MHz": 0.632, "highest_NQR_line_MHz": 0.584}, "N9": {"Vzz_1e21_V_per_m2": 1.31, "asymmetry": 0.64, "Vzz_axis": "at 87° to its shortest bond (to Hf)", "isotope": "14N", "quadrupole_coupling_size_MHz": 0.645, "highest_NQR_line_MHz": 0.586}, "N10": {"Vzz_1e21_V_per_m2": 1.61, "asymmetry": 0.53, "Vzz_axis": "at 75° to its shortest bond (to Hf)", "isotope": "14N", "quadrupole_coupling_size_MHz": 0.796, "highest_NQR_line_MHz": 0.702}, "N11": {"Vzz_1e21_V_per_m2": 1.48, "asymmetry": 0.24, "Vzz_axis": "at 81° to its shortest bond (to Hf)", "isotope": "14N", "quadrupole_coupling_size_MHz": 0.733, "highest_NQR_line_MHz": 0.594}, "N12": {"Vzz_1e21_V_per_m2": -1.31, "asymmetry": 0.86, "Vzz_axis": "at 28° to its shortest bond (to Hf)", "isotope": "14N", "quadrupole_coupling_size_MHz": 0.648, "highest_NQR_line_MHz": 0.625}, "N13": {"Vzz_1e21_V_per_m2": 1.98, "asymmetry": 0.6, "Vzz_axis": "at 59° to its shortest bond (to Hf)", "isotope": "14N", "quadrupole_coupling_size_MHz": 0.979, "highest_NQR_line_MHz": 0.88}, "N14": {"Vzz_1e21_V_per_m2": -1.09, "asymmetry": 0.53, "Vzz_axis": "at 63° to its shortest bond (to Hf)", "isotope": "14N", "quadrupole_coupling_size_MHz": 0.537, "highest_NQR_line_MHz": 0.474}, "N15": {"Vzz_1e21_V_per_m2": 1.05, "asymmetry": 0.7, "Vzz_axis": "at 39° to its shortest bond (to Hf)", "isotope": "14N", "quadrupole_coupling_size_MHz": 0.521, "highest_NQR_line_MHz": 0.482}, "N16": {"Vzz_1e21_V_per_m2": 1.3, "asymmetry": 1.0, "isotope": "14N", "quadrupole_coupling_size_MHz": 0.641, "highest_NQR_line_MHz": 0.64}}}, "ground_state": {"method": "r²SCAN", "program": "dft", "energy_above_hull_meV_per_atom": 2, "magnetic_order": "none"}, "notes_on_the_results": {"notes": ["By Löwdin's projections, N10's p orbital along the axis of Vzz holds 1.41 electrons, and the two across it 1.45 each on average; N13's p orbital along the axis of Vzz holds 1.41 electrons, and the two across it 1.45 each on average; N3's p orbital along the axis of Vzz holds 1.41 electrons, and the two across it 1.45 each on average. These counts move charge from anions to cations, so they compare only between sites with like neighbours, and to about 0.03 electron. In our tests an imbalance of under 0.2 electron followed the gradient poorly.", "Where the asymmetry is near 1, Vzz's sign and axis say little."]}, "run_times": {"this_property": ["r²SCAN single point with electric field gradients (40 atoms, 96 k-points): 85 s on 16 vCPUs (AMD EPYC).", "r²SCAN single point (40 atoms, 96 k-points): 1.8 min on 16 vCPUs (AMD EPYC).", "Together these used 51 vCPU-minutes."]}}